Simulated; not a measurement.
{"formula": "MgRuIn", "space_group": "Cmcm", "property": "plasma frequency and Fermi velocity", "method": {"name": "r²SCAN", "program": "The DFT code and BoltzTraP2 26.3.1", "known_error": "In our tests on 28 metals, its plasma frequencies missed the measured ones by 13% in the median and were mostly too high, most of all in the magnets Fe and FeSn, at 1.7 and 2.6 times the measured."}, "notes": ["BoltzTraP2 interpolated the bands from 320 irreducible k-points. The sums over the Fermi surface are at 300 K, without spin–orbit coupling. The plasma frequency is Drude's, unscreened. All electrons are taken to have one mean free path λ, which isn't calculated. Correlations that make electrons heavier are left out."], "values": {"plasma_frequency_eV": 3.47, "rms_fermi_velocity_1e5_m_per_s": 4.34, "resistivity_times_mean_free_path_1e-16_ohm_m2": 19.1, "lowest_plasma_frequency_eV": 3.04, "highest_plasma_frequency_eV": 3.69, "resistivity_times_mean_free_path_along_best_axis_1e-16_ohm_m2": 16.9, "resistivity_times_mean_free_path_along_worst_axis_1e-16_ohm_m2": 23.3}, "structure": {"cell": {"a": 4.611, "b": 9.846, "c": 4.636}, "sites": [["Mg", "4c", 0, 0.101, 0.25], ["Ru", "4c", 0, 0.7502, 0.25], ["In", "4c", 0, 0.3954, 0.25]], "relaxed_in": "r²SCAN", "starting_structure": "a calculated one from the Alexandria database"}, "ground_state": {"method": "r²SCAN", "program": "dft", "energy_above_hull_meV_per_atom": 90, "magnetic_order": "none"}, "notes_on_the_results": {"notes": ["The plasma frequency is 3.69 eV along c, 3.64 along b and 3.04 along a, with a root mean square of 3.47. On their own k-mesh, these sums have 0.43 states per eV and atom at the Fermi level.", "The resistivity times λ is 16.9 × 10⁻¹⁶ Ω m² along c, 18.3 along b and 23.3 along a, with a harmonic mean of 19.1."]}, "run_times": {"this_property": ["r²SCAN single point with band energies (6 atoms, 400 k-points, bands at 125 k-points): 9 s on 4 vCPUs (Intel Xeon).", "r²SCAN single point with band energies, 2 runs (6 atoms, 400 k-points, bands at 320 k-points): 9 to 10 s each on 16 vCPUs.", "BoltzTraP2, band interpolation and Boltzmann transport, 2 runs (6 atoms, 4 bands): 5 s (125 irreducible k-points) and 5 s (320 irreducible k-points) on 4 vCPUs (Intel Xeon).", "Together these used 6.3 vCPU-minutes."]}}